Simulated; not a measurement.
{"fragment": "SiF", "formula": "SiF", "face": "ZrSi₂(021)", "about": "Part of a network of reactions for the thermal atomic layer deposition of ZrSi2 on itself. The slab was cut from the crystal at rev-vdW-DF2's lattice (a = 3.698, b = 14.789, c = 3.674 Å), and is 8.9 Å thick, with its lowest 56% of atoms held and Si outermost. In rev-vdW-DF2 it had the lowest surface energy, by only 2.8%, of 36 endings of 9 low-index faces that aren't polar, each in its smallest cell, at chemical potentials midway between those of the film's equilibria with its two neighbouring solids. In rev-vdW-DF2's tests of this slab with Cl, CO and an adatom, a finer k-mesh than the energies' moved an energy of adsorption by up to 0.02 eV (1.3%), a wider cell (where the site was the same) by 0.03 eV (2.3%), and more held layers by 0.10 eV (7.1%), where the percentages are of those energies' mean size. By rev-vdW-DF2's static energies this ending would take up more Si even at the film's Si-poor limit, so a lone fragment here binds to a face that would probably be partly covered.", "method": "Plane-wave PAW DFT. rev-vdW-DF2 made the structures and vibrations, from starts that learned potentials proposed, and r²SCAN+rVV10, optB88-vdW and RPBE are single points on those structures. optB88-vdW is close kin to rev-vdW-DF2, so their agreement shows little, and RPBE has no dispersion, so it binds large fragments too weakly. A star marks what is adsorbed. Each fragment is alone in its cell on a clean face, where a film that grows is crowded and rough. Energies are electronic, with no zero-point energy unless they say so. The slab is Zr18Si36, with its lowest 30 atoms held, in a cell of 0.92 nm² by 25 Å, with a dipole correction. Its k-mesh is 2×2 shifted for structures and 3×3 for energies, which are extrapolated from a Gaussian smearing of 0.2 eV. Each energy had a search for lower electronic states. rev-vdW-DF2's also tested for a magnet, and the other methods have spin only where it found one. Free molecules and solids were relaxed in rev-vdW-DF2 too, in cells and meshes of their own, and each method has one cutoff for them and the slab. Atoms count as bonded within 1.22 times the sum of their covalent radii plus 0.1 Å, and hollows of different stacking aren't told apart. Wavenumbers are with the slab held still, so by the reduced mass the stretch of a bond to one of its atoms is too low, by up to about half where that atom is much the lighter.", "search": "The learned potential PET-MAD relaxed 40 starts, which were made by docking it at random sites. It then tried 16 changes to the lowest. Another learned potential relaxed 48 more starts. DFT relaxed 2 of the proposed structures.", "known_errors": ["Against 9 binding energies of H, O and small molecules on Ru, Rh and Ir, derived from measurements, the mean absolute error was 0.33 eV (29% of the mean size) in rev-vdW-DF2, 0.49 (43%) in r²SCAN+rVV10, 0.33 (29%) in optB88-vdW and 0.29 (25%) in RPBE. In rev-vdW-DF2, all of them were too strong. RPBE's error is mostly that of NH₃ and two alkanes, which it binds too weakly or not at all. In rev-vdW-DF2, 7 differences between them of over 0.2 eV (0.61 on average) were 25% off, and 100% had the right sign. So rev-vdW-DF2 missed our pass mark (0.2 eV and 25%, with differences under 50% off and 85% right in sign). Trends between faces are barely tested. No measured case had a halogen, a precursor or a large ligand, or was on Mo or a compound.", "A random 75 early fragments were searched again, about three times as hard and from another seed. In rev-vdW-DF2 that found a state over 0.1 eV lower (3% of a mean formation energy) in 6 of them, by at most 0.8 eV. The larger ones among them had had about 50 to 65 starts on PET-MAD, where later ones have 112."], "first_starts_that_became_something_else_on_PET-MAD": {"F* + Si*": 3}, "formation_energy_eV": {"reaction": "HF(g) + SiH4(g) → SiF* + 2.5 H2(g)", "rev-vdW-DF2": -1.96, "r²SCAN+rVV10": -2.04, "optB88-vdW": -1.85, "RPBE": -1.58, "range": "0.46 eV, 25% of their mean size (0.19 eV without RPBE)", "signs": "agree"}, "in_rev-vdW-DF2": {"bonded": "Si to 3 Si and 2 Zr", "bonds_to_the_slab_Å": {"Si2–Si(s)": [2.41, 2.41, 2.72], "Si2–Zr(s)": [2.94, 2.94]}, "own_bonds_Å": {"F1–Si2": 1.62}, "bader_charge_e": -0.27, "bader_charges_e": {"F1": -0.86, "Si2": 0.59}, "work_function_eV": {"clean": 4.95, "with_it": 5.12}, "d_band_centre_of_the_bonded_atoms_when_clean_eV": 1.31, "largest_move_of_a_slab_atom_Å": 0.17, "wavenumbers_cm-1": "91 118 185 204 290 807", "poses_and_their_eV_above_it_on_the_structures_mesh": [["Si to 3 Si and 2 Zr", 0.0], ["Si to 2 Si and 2 Zr", 0.18]], "structure_Å": "F1 0.00 0.00 2.21; Si2 0.11 -0.08 0.60; Si(s) 0.40 -0.27 -2.10; Zr(s) -0.21 2.30 -1.09; Zr(s) -2.21 -0.68 -1.09; Si(s) 0.05 -2.22 -0.48; Si(s) 2.08 0.80 -0.48"}, "run_times": ["a search for a fragment's poses with the learned potential PET-MAD (56 atoms): 69 s on 16 vCPUs (AMD EPYC).", "relaxations with a learned potential, and not DFT (56 atoms): 2 s on one shared H100.", "rev-vdW-DF2 relaxation of a slab, 3 runs (54 to 56 atoms): 18 to 59 s each on 16 vCPUs (AMD EPYC, Intel Xeon).", "rev-vdW-DF2 single point on a slab, with a search for lower electronic states, 3 runs (54 to 56 atoms): 11 to 230 s each on 16 vCPUs (AMD EPYC, Intel Xeon).", "r²SCAN+rVV10 single point on a slab, with a search for lower electronic states, 2 runs (54 to 56 atoms): 105 to 155 s each on 16 vCPUs (Intel Xeon).", "optB88-vdW single point on a slab, with a search for lower electronic states, 2 runs (54 to 56 atoms): 46 to 50 s each on 16 vCPUs (Intel Xeon).", "RPBE single point on a slab, with a search for lower electronic states, 2 runs (54 to 56 atoms): 16 s each on 16 vCPUs (AMD EPYC).", "rev-vdW-DF2 force constants of an adsorbate by finite differences in the DFT code (56 atoms): 84 s on 16 vCPUs (AMD EPYC)."]}